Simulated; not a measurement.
{"series": "Films of Ag (space group P6_3/mmc) with diffuse faces", "what_changes": "the face and the current's direction", "about": "These values are gathered from the members' own records, and the series may have further members that aren't given here. A pair of members is compared in the methods that have both. The methods disagree on it if two put it in opposite orders, each by more than any stated margin, and it's otherwise too close to tell if one is within that margin. Signs are counted likewise. A percentage is null where the mean size is within the margin. Agreement between methods doesn't show that they're right.", "quantities": [{"quantity": "the resistivity at 10 nm and 295 K, in µΩ cm", "methods_and_checks": ["Plane-wave PAW DFT, on perfect crystals, each at its functional's own 0 K lattice. Each film or square line is a flawless single crystal at 295 K, with the bulk's bands, and with walls that are assumed to scatter every electron diffusely. Grain boundaries, liners, surface states and confinement are left out, so the narrowest widths only show that model's limit. It's solved in the relaxation-time approximation, in which each state takes the transport time of the nearest patch of the Fermi surface in the bulk's full Boltzmann solution for scattering by phonons. A mean is over 192 evenly spread orientations, as for long grains in series. This model passed its lab check on elemental metals' films. With diffuse faces the main method differed from 16 measured rises in resistivity of thin single-crystal films, of 6 elemental metals and nearly all from one laboratory, by 39% on average (12 too low), where our limit for passing is 50%, and gave about half of the one magnet's. It differed from 12 less certain values by a factor of 1.5 on average. An earlier study of this model missed a stricter limit on more films. Lines are unchecked. No compound has a firm check. The indices count a conventional cell whose a, b and c are 2.90, 2.90 and 9.50 Å."], "members": [{"member": "(0001), with the current along [11-20]", "r²SCAN": 5.34, "PBEsol": 5.13, "RPBE": 5.95, "r²SCAN with spin–orbit coupling": 5.35}, {"member": "(0001), with the current at right angles to [11-20]", "r²SCAN": 5.34, "PBEsol": 5.13, "RPBE": 5.95, "r²SCAN with spin–orbit coupling": 5.35}, {"member": "(10-10), with the current along [-12-10]", "r²SCAN": 3.79, "PBEsol": 3.31, "RPBE": 4.6, "r²SCAN with spin–orbit coupling": 3.8}, {"member": "(10-10), with the current at right angles to [-12-10]", "r²SCAN": 5.71, "PBEsol": 5.36, "RPBE": 6.51, "r²SCAN with spin–orbit coupling": 5.75}, {"member": "(11-20), with the current along [1-100]", "r²SCAN": 7.28, "PBEsol": 7.27, "RPBE": 7.83, "r²SCAN with spin–orbit coupling": 7.33}, {"member": "(11-20), with the current at right angles to [1-100]", "r²SCAN": 6.73, "PBEsol": 6.59, "RPBE": 7.4, "r²SCAN with spin–orbit coupling": 6.79}, {"member": "(10-11), with the current along [-12-10]", "r²SCAN": 4.4, "PBEsol": 4.0, "RPBE": 5.14, "r²SCAN with spin–orbit coupling": 4.41}, {"member": "(10-11), with the current at right angles to [-12-10]", "r²SCAN": 5.84, "PBEsol": 5.69, "RPBE": 6.5, "r²SCAN with spin–orbit coupling": 5.9}], "agreement": {"margin": 0.06, "all methods": {"on_each_member's_sign": {"agree": 8, "disagree": 0}, "on_each_pair's_order": {"agree": 26, "disagree": 0, "too_close_to_tell": 2}}, "PBEsol against r²SCAN": {"on_each_member's_sign": {"agree": 8, "disagree": 0}, "on_each_pair's_order": {"agree": 27, "disagree": 0, "too_close_to_tell": 1}, "mean_difference": -0.244, "mean_absolute_difference_as_percent_of_the_mean_size": 4.4, "mean_absolute_difference_in_changes_between_members_as_percent_of_their_mean_size": 13.7}, "RPBE against r²SCAN": {"on_each_member's_sign": {"agree": 8, "disagree": 0}, "on_each_pair's_order": {"agree": 26, "disagree": 0, "too_close_to_tell": 2}, "mean_difference": 0.681, "mean_absolute_difference_as_percent_of_the_mean_size": 12.3, "mean_absolute_difference_in_changes_between_members_as_percent_of_their_mean_size": 8.4}, "r²SCAN with spin–orbit coupling against r²SCAN": {"on_each_member's_sign": {"agree": 8, "disagree": 0}, "on_each_pair's_order": {"agree": 27, "disagree": 0, "too_close_to_tell": 1}, "mean_difference": 0.0312, "mean_absolute_difference_as_percent_of_the_mean_size": 0.6, "mean_absolute_difference_in_changes_between_members_as_percent_of_their_mean_size": 2.0}}}]}